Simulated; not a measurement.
{"formula": "Cs4Tc6Se13", "space_group": "C2/c", "property": "effective masses", "method": {"name": "r²SCAN+rVV10 without spin–orbit coupling or phonons, as the bare bands' conductivity masses, averaged over each edge's carriers at 300 K", "program": "The DFT code and BoltzTraP2 26.3.1"}, "notes": ["A carrier's mass is the harmonic mean over directions.", "The distance to the next band is the least at one k-point, among the states within 0.1 eV of the edge.", "A density-of-states mass gives the effective density of states at 300 K, and can lie under the conductivity mass where a band isn't parabolic.", "Values are capped at 50 mₑ. A heavier mass is only rough, and the interpolation's noise can make it far too light.", "Coordinates of k are in the reciprocal axes of the conventional cell."], "caution": "Some of these results are doubtful; see the notes after them.", "values": {"electron_mass_mₑ": "over 50", "electron_masses_by_direction_mₑ": {"at 13° from the normal to the ab plane": 43, "along b": "over 50", "at 13° from a": "over 50"}, "electron_density_of_states_mass_mₑ": 12, "effective_density_of_conduction_states_at_300_K_per_cm3": 1.1e+21, "conduction_bottom_at": "zone-boundary point k = (0, 1, 0)", "distance_to_the_next_conduction_band_eV": 0.0, "hole_mass_mₑ": 2.4, "hole_masses_by_direction_mₑ": {"along [101]": 1.3, "at 18° from [10−1]": 2.6, "along b": 7.9}, "hole_density_of_states_mass_mₑ": 2.5, "effective_density_of_valence_states_at_300_K_per_cm3": 9.6e+19, "valence_top_at": "zone-boundary point k = (0, 1, 0)", "distance_to_the_next_valence_band_eV": 0.07}, "structure": {"cell": {"a": 10.307, "b": 17.821, "c": 14.144, "beta": 101}, "sites": [["Cs", "8f", 0.1998, 0.019, 0.2709], ["Cs", "8f", 0.2186, 0.3808, 0.4209], ["Tc", "8f", 0.135, 0.2166, 0.0749], ["Tc", "8f", 0.1458, 0.2058, 0.8931], ["Tc", "8f", 0.1534, 0.3385, 0.9767], ["Se", "4e", 0, 0.8623, 0.25], ["Se", "8f", 0.0064, 0.4609, 0.9307], ["Se", "8f", 0.0484, 0.1812, 0.3338], ["Se", "8f", 0.0515, 0.2608, 0.5549], ["Se", "8f", 0.1316, 0.0895, 0.9938], ["Se", "8f", 0.1448, 0.3433, 0.1526], ["Se", "8f", 0.1666, 0.3225, 0.8023]], "relaxed_in": "r²SCAN+rVV10", "starting_structure": "a calculated one from the Open Quantum Materials Database"}, "ground_state": {"method": "r²SCAN+rVV10", "program": "dft", "energy_above_hull_meV_per_atom": 0, "magnetic_order": "none"}, "notes_on_the_results": {"notes": ["Electrons, whose edge lies at the zone-boundary point k = (0, 1, 0): 43.4 mₑ at 13° from the normal to the ab plane, 76 along b and 140 at 13° from a, with a harmonic mean of 69. Their density-of-states mass, with all bands and valleys, is 12.3 mₑ. At the edge's own wavevector, the next band lies 0.03 eV higher. Among the states within 0.1 eV of the edge, that vertical distance falls to zero.", "The remaining notes are on the crystal's structure and ground state.", "At its size, the gap in r²SCAN+rVV10 is typically 20 to 40% too narrow, by our tests, and can be under half the real one."], "on_the_method": {"known_error": "We have no test on bands as narrow as its electrons', whose masses depend strongly on the functional, and whose real carriers often hop as small polarons, while in our tests the holes' masses of nine semiconductors were 13% off HSE06's."}}, "run_times": {"this_property": ["r²SCAN+rVV10 single point with band energies, 6 runs (46 atoms, 8 k-points): from 27 s (bands at 16 k-points) to 5.6 min (bands at 320 k-points) on 16 vCPUs, summing to 17 min.", "BoltzTraP2, band interpolation and Boltzmann transport (46 atoms, 17 bands, 340 irreducible k-points): 8 s on 4 vCPUs (AMD EPYC).", "Together these used 4.5 vCPU-hours."]}}